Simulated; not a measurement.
{"fragment": "AlCl", "formula": "AlCl", "face": "Ru(0001)", "about": "Part of a network of reactions for the thermal atomic layer deposition of Ru on itself. The slab was cut from the crystal at rev-vdW-DF2's lattice (a = 2.711, c = 4.276 Å), and is 6.4 Å thick, with its lowest 50% of atoms held. In rev-vdW-DF2's tests of this slab with Cl, CO and an adatom, a finer k-mesh than the energies' moved an energy of adsorption by up to 0.01 eV (0.5%), a wider cell (where the site was the same) by 0.01 eV (0.6%), and more held layers by 0.07 eV (3.3%), where the percentages are of those energies' mean size.", "method": "Plane-wave PAW DFT. rev-vdW-DF2 made the structures and vibrations, from starts that learned potentials proposed, and r²SCAN+rVV10, optB88-vdW and RPBE are single points on those structures. optB88-vdW is close kin to rev-vdW-DF2, so their agreement shows little, and RPBE has no dispersion, so it binds large fragments too weakly. A star marks what is adsorbed. Each fragment is alone in its cell on a clean face, where a film that grows is crowded and rough. Energies are electronic, with no zero-point energy unless they say so. The slab is Ru64, with its lowest 32 atoms held, in a cell of 1.02 nm² by 22.5 Å, with a dipole correction. Its k-mesh is 2×2 shifted for structures and 3×3 shifted for energies, which are extrapolated from a Gaussian smearing of 0.2 eV. Each energy had a search for lower electronic states. rev-vdW-DF2's also tested for a magnet, and the other methods have spin only where it found one. Free molecules and solids were relaxed in rev-vdW-DF2 too, in cells and meshes of their own, and each method has one cutoff for them and the slab. Atoms count as bonded within 1.22 times the sum of their covalent radii plus 0.1 Å, and hollows of different stacking aren't told apart. Wavenumbers are with the slab held still, so by the reduced mass the stretch of a bond to one of its atoms is too low, by up to about half where that atom is much the lighter.", "search": "The learned potential PET-MAD relaxed 40 starts, which were made by docking it at random sites. It then tried 16 changes to the lowest. Another learned potential relaxed 48 more starts. DFT relaxed 3 of the proposed structures.", "known_errors": ["Against 9 binding energies of H, O and small molecules on Ru, Rh and Ir, derived from measurements, the mean absolute error was 0.33 eV (29% of the mean size) in rev-vdW-DF2, 0.49 (43%) in r²SCAN+rVV10, 0.33 (29%) in optB88-vdW and 0.29 (25%) in RPBE. In rev-vdW-DF2, all of them were too strong. RPBE's error is mostly that of NH₃ and two alkanes, which it binds too weakly or not at all. In rev-vdW-DF2, 7 differences between them of over 0.2 eV (0.61 on average) were 25% off, and 100% had the right sign. So rev-vdW-DF2 missed our pass mark (0.2 eV and 25%, with differences under 50% off and 85% right in sign). Trends between faces are barely tested. No measured case had a halogen, a precursor or a large ligand, or was on Mo or a compound.", "In all 26 whole reactions that were checked against tabulated enthalpies (of metal halides, carbonyls and RuO₄), all four methods put the way from the gaseous precursor to the film too far uphill, by a mean 1.6 to 1.9 eV a molecule (47% to 57% of the mean size). Their spread doesn't show this error, and how it's shared among the steps is unknown.", "A random 75 early fragments were searched again, about three times as hard and from another seed. In rev-vdW-DF2 that found a state over 0.1 eV lower (3% of a mean formation energy) in 6 of them, by at most 0.8 eV. The larger ones among them had had about 50 to 65 starts on PET-MAD, where later ones have 112."], "first_starts_that_became_something_else_on_PET-MAD": {"Al* + Cl*": 2}, "adsorption_energy_eV": {"reaction": "AlCl(g) → AlCl*", "rev-vdW-DF2": -3.06, "r²SCAN+rVV10": -3.57, "optB88-vdW": -3.0, "RPBE": -2.63, "range": "0.94 eV, 31% of their mean size (0.57 eV without RPBE)", "signs": "agree"}, "formation_energy_eV": {"reaction": "Al(solid) + HCl(g) → AlCl* + 0.5 H2(g)", "rev-vdW-DF2": -2.67, "r²SCAN+rVV10": -2.8, "optB88-vdW": -2.8, "RPBE": -2.29, "range": "0.51 eV, 19% of their mean size (0.13 eV without RPBE)", "signs": "agree"}, "desorption": {"about": "Whole, by detailed balance with an ideal gas, assuming that every collision sticks with no barrier, on 15 sites a nm². It may react sooner. The adsorbate's atoms vibrate harmonically on a rigid slab, with imaginary modes and those under 50 cm⁻¹ raised to that, which understates the entropy of what is loosely bound.", "°C": [200, 300, 400], "rev-vdW-DF2_zero_point_change_on_adsorbing_eV": 0.04, "free_energy_of_adsorption_at_10_Pa_eV": {"rev-vdW-DF2": [-1.91, -1.68, -1.45], "r²SCAN+rVV10": [-2.41, -2.19, -1.96], "optB88-vdW": [-1.84, -1.61, -1.39], "RPBE": [-1.48, -1.25, -1.02]}, "log10_rate_constant_per_s": {"rev-vdW-DF2": [-16.3, -10.8, -6.9], "r²SCAN+rVV10": [-21.7, -15.3, -10.7], "optB88-vdW": [-15.6, -10.2, -6.5], "RPBE": [-11.7, -7.0, -3.7], "range": [10.0, 8.3, 7.0], "range_without_RPBE": [6.1, 5.1, 4.2]}}, "in_rev-vdW-DF2": {"bonded": "Al to 3 Ru", "bonds_to_the_slab_Å": {"Al1–Ru(s)": [2.54, 2.55, 2.55]}, "own_bonds_Å": {"Al1–Cl2": 2.1}, "bader_charge_e": 0.92, "bader_charges_e": {"Al1": 1.71, "Cl2": -0.8}, "work_function_eV": {"clean": 5.3, "with_it": 5.63}, "d_band_centre_of_the_bonded_atoms_when_clean_eV": -1.46, "largest_move_of_a_slab_atom_Å": 0.05, "wavenumbers_cm-1": "45 46 121 122 185 558", "poses_and_their_eV_above_it_on_the_structures_mesh": [["Al to 3 Ru", 0.0], ["Al to 3 Ru", 0.03]], "structure_Å": "Al1 0.00 0.00 1.98; Cl2 -0.01 0.01 4.08; Ru(s) -1.40 -0.81 0.02; Ru(s) 1.40 -0.81 0.02; Ru(s) 0.00 1.62 0.02"}, "run_times": ["a search for a fragment's poses with the learned potential PET-MAD (66 atoms): 81 s on 16 vCPUs (AMD EPYC).", "relaxations with a learned potential, and not DFT (66 atoms): 7 s on one shared H100.", "rev-vdW-DF2 relaxation of a slab, 4 runs (64 to 66 atoms): 29 to 146 s each on 16 vCPUs (AMD EPYC, Intel Xeon).", "rev-vdW-DF2 single point on a slab, with a search for lower electronic states, 3 runs (64 to 66 atoms): 16 to 310 s each on 16 vCPUs (AMD EPYC).", "r²SCAN+rVV10 single point on a slab, with a search for lower electronic states, 2 runs (64 to 66 atoms): 130 to 225 s each on 16 vCPUs (AMD EPYC, Intel Xeon).", "optB88-vdW single point on a slab, with a search for lower electronic states, 2 runs (64 to 66 atoms): 32 to 58 s each on 16 vCPUs (AMD EPYC).", "RPBE single point on a slab, with a search for lower electronic states, 2 runs (64 to 66 atoms): 24 to 83 s each on 16 vCPUs (AMD EPYC, Intel Xeon).", "rev-vdW-DF2 force constants of an adsorbate by finite differences in the DFT code (66 atoms): 278 s on 16 vCPUs (AMD EPYC)."]}